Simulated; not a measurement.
{"material": "HfO2 with Zr on 50% of the cation sites, with the dopants filling adjacent cation planes in turn, normal to the polar phase's a axis, stress-free", "series": ["HfO2 with n Zr on cation sites, in a cell of 32 formula units, with the dopants filling adjacent cation planes in turn, normal to the polar phase's a axis, stress-free: the number n changes", "HfO2 with 16 Zr on cation sites, in a cell of 32 formula units, stress-free: the dopants' arrangement changes"], "method": "Plane-wave PAW DFT in our DFT code, with static nuclei, in a neutral periodic cell of 32 formula units, Hf16Zr16O64. Structures were searched with the learned potential PET-MAD, which also proposed the steps, and relaxed on r²SCAN+rVV10's forces at the k-point (¼, ¼, ¼). Values in r²SCAN, PBEsol and LDA are each relaxed again in that functional, on its own lattice, and HSE06's are single points on the r²SCAN+rVV10 structures. Energies, gaps and charges are taken on four k-points that include Γ, after a search for lower electronic states, which also tries spin in the main method, and in the others if the gap is narrow. A gap is between the last filled and the first empty level there, a defect's included. The smooth cutoff is centred at 570 eV, or 510 eV in HSE06. The cell's edges are free and its angles held. The polar phase's long axis is a, its polar and spacer layers alternate along b, and its polar axis is c. Space groups are those of the pure oxides. The starting state was tested for a plateau by relaxing its atoms further, towards 0.001 eV/Å, and then its cell if they moved, and any fall of over 0.5 meV per formula unit was kept. The reversed states and any minimum on a route weren't tested so. Coordinations are Hoppe's effective ones, with their weighted bond lengths. The dopants' and vacancies' sites aren't searched again in the reversed state, so it can differ in energy. Uniform reversal is a climbing elastic band on which the rows of anions along c are held in step, as is the ions' net shift along a and b. The atoms are otherwise free. A barrier is its top over the starting state. That top wasn't tested for a second unstable direction, so a lower way may lie beside it. The polarisation is half the charge that a reversal moves along c, by Berry phases. Those phases, and the images' and the reversed state's energies, are at (¼, ¼, ¼). The steepest slope is the field along c at which the band's own path would run downhill throughout. Nothing is relaxed in a field, so it only estimates the intrinsic coercive field. Real films switch by nuclei and moving walls, at lower fields. The free path holds no atoms, and its barrier depends on the cell's size. It was searched with PET-MAD, on which its way between the saddles rests. The other methods have only the saddle that is highest in the main one.", "known_errors": ["The checks against measurements give mean differences, for r²SCAN+rVV10 unless another method is named. Our marks were set beforehand. A value's is in brackets, and changes between compositions or stresses have to be within 50% of their size, with 80% going the right way.", "The polarisation by the tetragonal route, against spontaneous ones inferred from Y-doped HfO2 films: 12% off on 3 values (mark 20%). This met our marks.", "That polarisation, against √3 times the remanent one of (111) HfO2 films with Ce, Y or Zr: 2.1 times as large on 5 values (mark 20%); the changes are 46% off; 2 of 2 go the right way. This missed our marks. A remanent value counts only the part of a film that is polar and switches.", "The steepest slope of a uniform reversal's energy against its polarisation, on the route where it's least, against the coercive fields along c of (111) HfO2 films with Ce, Y or Zr: 7.7 times as large on 5 values (mark 50%). This missed our marks. Films switch by nuclei and moving walls.", "Barriers have no measured values. Other dopants weren't checked, nor the effects of vacancies or strain.", "VASP's r²SCAN+rVV10 differs by 4% on 22 barriers (of 74 meV per formula unit on average).", "In undoped crystals, on 24 barriers (of 106 meV per formula unit on average), the differences from the RPA are 5% for r²SCAN+rVV10, 7% for r²SCAN, 5% for PBEsol, 9% for LDA and 12% for HSE06.", "The free path is searched twice, the second time harder, and the lower sound one is kept. ", "Our DFT code warns that the Berry phases' mesh is coarse, but 2×2×4 k-points changed 15 polarisations by 0.3% at most.", "Another quasi-random arrangement of the dopants changed 48 uniform barriers by 11% on average, and 37 meV per formula unit at most."], "starting_state": {"r²SCAN+rVV10": {"a_b_c_A": [5.251, 5.039, 5.062], "volume_per_cation_site_A3": 33.49, "by_element": {"Zr": {"coordination": 6.8, "bond_A": 2.145, "bader_charge_e": 2.69}, "Hf": {"coordination": 6.8, "bond_A": 2.134, "bader_charge_e": 2.73}, "O": {"coordination": 3.4, "bond_A": 2.138, "bader_charge_e": -1.36}}, "mean_anion_shifts_from_fluorite_A": {"tetragonal_along_a": 0.354, "polar_along_c": 0.288, "antipolar_along_c": 0.284}}, "gap_eV": {"r²SCAN+rVV10": 4.56, "HSE06": 5.7}}, "uniform_reversal": {"by the tetragonal structure": {"motion": "The threefold oxygens go back through their fluorite sites, and the same layers end polar.", "barrier_meV_per_formula_unit": {"r²SCAN+rVV10": 61.6, "r²SCAN": 60.4, "PBEsol": 58.4, "LDA": 56.2, "HSE06": 58.7}, "polarisation_uC_per_cm2": {"r²SCAN+rVV10": 53.9, "r²SCAN": 52.1, "PBEsol": 54.6, "LDA": 56.8}, "steepest_slope_as_a_field_there_and_back_MV_per_cm": {"r²SCAN+rVV10": [14.8, 14.9], "r²SCAN": [14.2, 14.3], "PBEsol": [14.1, 14.2], "LDA": [14.7, 14.7]}, "reversed_state's_energy_meV_per_formula_unit": {"r²SCAN+rVV10": 0.0, "r²SCAN": 0.0, "PBEsol": 0.0, "LDA": 0.0}, "r²SCAN+rVV10": {"tetragonal_minimum": "yes", "anions'_mean_travel_against_the_cations_A": 0.575, "effective_charge_of_an_anion_over_that_travel_e": -1.96, "images": {"charge_switched_uC_per_cm2": [0.0, 7.3, 14.2, 22.2, 33.5, 41.0, 53.9, 66.2, 74.1, 85.5, 93.6, 100.6, 107.8], "energy_meV_per_formula_unit": [0.0, 8.7, 28.3, 50.7, 61.6, 58.5, 54.2, 58.0, 61.6, 51.2, 28.4, 8.6, 0.0], "largest_force_left_eV_per_A": 0.04}}, "top": {"r²SCAN+rVV10": {"a_b_c_A": [5.216, 5.07, 5.074], "volume_per_cation_site_A3": 33.54, "by_element": {"Zr": {"coordination": 6.4, "bond_A": 2.139, "bader_charge_e": 2.7}, "Hf": {"coordination": 6.4, "bond_A": 2.126, "bader_charge_e": 2.74}, "O": {"coordination": 3.2, "bond_A": 2.132, "bader_charge_e": -1.36}}, "mean_anion_shifts_from_fluorite_A": {"tetragonal_along_a": 0.294, "polar_along_c": 0.101, "antipolar_along_c": 0.067}}, "gap_eV": {"r²SCAN+rVV10": 4.79, "HSE06": 5.94}}}, "with the layers changing roles": {"motion": "The spacer layers turn polar as the polar ones turn into spacers. Halfway is the Pbcn structure, or the tetragonal one where the antipolar shift vanishes.", "barrier_meV_per_formula_unit": {"r²SCAN+rVV10": 99.3, "r²SCAN": 70.8, "PBEsol": 97.8, "LDA": 145.7, "HSE06": 54.4}, "HSE06_along_the_band": {"about": "The r²SCAN+rVV10 top is image 8, where the start is 0. HSE06 was run on each inner image whose r²SCAN+rVV10 energy over the start is positive and exceeds 80% of HSE06's at that top, and its highest counts as its top. Its own path wasn't relaxed.", "energy_by_image_meV_per_formula_unit": {"2": 35.8, "3": 54.3, "4": 50.2, "5": 32.3, "6": 18.5, "7": 32.2, "8": 50.0, "9": 54.4, "10": 36.0}}, "another_way": "In r²SCAN+rVV10 this band keeps an antipolar shift halfway, as the Pbcn structure does. A second band to the same state, begun by the tetragonal structure, has a barrier of 61.8 meV per formula unit. So this route's other values aren't for the lowest way to that state.", "polarisation_uC_per_cm2": {"r²SCAN+rVV10": 53.9, "r²SCAN": 52.1, "PBEsol": 54.6, "LDA": 56.8}, "steepest_slope_as_a_field_there_and_back_MV_per_cm": {"r²SCAN+rVV10": [17.4, 17.5], "r²SCAN": [13.9, 13.9], "PBEsol": [16.9, 17.0], "LDA": [21.8, 22.1]}, "reversed_state's_energy_meV_per_formula_unit": {"r²SCAN+rVV10": 0.0, "r²SCAN": 0.0, "PBEsol": 0.0, "LDA": 0.0}, "antipolar_shift_near_halfway_A": {"r²SCAN+rVV10": 0.39, "r²SCAN": 0.4, "PBEsol": 0.39, "LDA": 0.37}, "r²SCAN+rVV10": {"anions'_mean_travel_against_the_cations_A": 0.575, "effective_charge_of_an_anion_over_that_travel_e": -1.96, "images": {"charge_switched_uC_per_cm2": [0.0, 10.8, 22.6, 33.2, 42.7, 49.4, 53.9, 58.6, 65.5, 74.7, 85.3, 97.0, 107.8], "energy_meV_per_formula_unit": [0.0, 15.9, 56.1, 88.8, 99.4, 94.2, 89.8, 94.2, 99.5, 89.1, 56.4, 16.2, 0.0], "largest_force_left_eV_per_A": 0.04}}, "top": {"r²SCAN+rVV10": {"a_b_c_A": [5.548, 5.014, 5.144], "volume_per_cation_site_A3": 35.78, "by_element": {"Zr": {"coordination": 5.7, "bond_A": 2.095, "bader_charge_e": 2.7}, "Hf": {"coordination": 5.8, "bond_A": 2.085, "bader_charge_e": 2.74}, "O": {"coordination": 2.9, "bond_A": 2.09, "bader_charge_e": -1.36}}, "mean_anion_shifts_from_fluorite_A": {"tetragonal_along_a": 0.494, "polar_along_c": -0.071, "antipolar_along_c": 0.315}}, "gap_eV": {"r²SCAN+rVV10": 5.14, "HSE06": 6.3}}}, "across the cation planes": {"motion": "The threefold oxygens go on through a plane of cations, by the Pbcm structure. That moves charge the opposite way to the other two routes.", "barrier_meV_per_formula_unit": {"r²SCAN+rVV10": 148.1, "r²SCAN": 161.7, "PBEsol": 152.4, "LDA": 148.2, "HSE06": 181.8}, "polarisation_uC_per_cm2": {"r²SCAN+rVV10": 67.2, "r²SCAN": 68.3, "PBEsol": 66.8, "LDA": 66.6}, "steepest_slope_as_a_field_there_and_back_MV_per_cm": {"r²SCAN+rVV10": [15.5, 15.5], "r²SCAN": [16.4, 16.4], "PBEsol": [16.0, 16.0], "LDA": [16.2, 16.2]}, "reversed_state's_energy_meV_per_formula_unit": {"r²SCAN+rVV10": 0.0, "r²SCAN": 0.0, "PBEsol": 0.0, "LDA": 0.0}, "r²SCAN+rVV10": {"anions'_mean_travel_against_the_cations_A": 0.69, "effective_charge_of_an_anion_over_that_travel_e": -2.03, "images": {"charge_switched_uC_per_cm2": [0.0, 8.3, 19.4, 34.1, 50.4, 67.1, 83.9, 100.2, 114.9, 126.1, 134.4], "energy_meV_per_formula_unit": [0.0, 9.1, 39.1, 86.6, 130.5, 147.9, 130.4, 86.5, 38.9, 9.0, 0.0], "largest_force_left_eV_per_A": 0.04}}, "top": {"r²SCAN+rVV10": {"a_b_c_A": [5.282, 4.993, 4.95], "volume_per_cation_site_A3": 32.64, "by_element": {"Zr": {"coordination": 6.1, "bond_A": 2.126, "bader_charge_e": 2.68}, "Hf": {"coordination": 6.1, "bond_A": 2.112, "bader_charge_e": 2.72}, "O": {"coordination": 3.0, "bond_A": 2.105, "bader_charge_e": -1.35}}, "mean_anion_shifts_from_fluorite_A": {"tetragonal_along_a": 0.37, "polar_along_c": 0.619, "antipolar_along_c": 0.619}}, "gap_eV": {"r²SCAN+rVV10": 4.61, "HSE06": 5.63}}}}, "easiest_uniform_route": {"r²SCAN+rVV10": "by the tetragonal structure or with the layers changing roles (within 2 meV)", "note": "r²SCAN+rVV10 counts the second band with the layers changing roles. The other methods have only the first bands."}, "lowest_free_path_found": {"search": "PET-MAD relaxed 14 paths, towards 3 reversed states. The one that was kept, by its r²SCAN+rVV10 top, began as the route across the cation planes, taken by single rows of oxygen. It has 4 high summits in PET-MAD, of which r²SCAN+rVV10 refined 1. No path began from the second, lower band with the layers changing roles, which might have led to a lower one.", "barrier_meV_per_formula_unit": {"r²SCAN+rVV10": 55.2, "r²SCAN": 60.4, "PBEsol": 55.2, "LDA": 53.9}, "PET-MAD": {"deepest_well_on_the_way_under_both_polar_states_meV_per_formula_unit": 14}, "r²SCAN+rVV10": {"barrier_eV_per_cell": 1.77, "barrier_over_the_lowest_uniform_one": 0.9, "rows_of_oxygen_at_the_top": {"under a fifth of the way": 0, "on their way": 3, "over four fifths of the way": 5}}, "top": {"r²SCAN+rVV10": {"a_b_c_A": [5.246, 5.006, 5.053], "volume_per_cation_site_A3": 33.17, "by_element": {"Zr": {"coordination": 6.7, "bond_A": 2.144, "bader_charge_e": 2.69}, "Hf": {"coordination": 6.7, "bond_A": 2.13, "bader_charge_e": 2.73}, "O": {"coordination": 3.4, "bond_A": 2.133, "bader_charge_e": -1.35}}, "mean_anion_shifts_from_fluorite_A": {"tetragonal_along_a": 0.327, "polar_along_c": 0.815, "antipolar_along_c": 0.813}}, "gap_eV": {"r²SCAN+rVV10": 4.44, "HSE06": 5.56}}}, "changes": {"from": "HfO2 with Zr on 50% of the cation sites, stress-free", "the barrier to uniform reversal by the tetragonal structure, in meV per formula unit": {"r²SCAN+rVV10": -0.6, "r²SCAN": -0.7, "PBEsol": -0.8, "LDA": -0.7, "HSE06": -0.7, "methods_agree_on_the_sign": "too close to tell"}, "the barrier to uniform reversal with the layers changing roles, in meV per formula unit": {"r²SCAN+rVV10": 0.4, "r²SCAN": 0.2, "PBEsol": 0.1, "LDA": 0.5, "HSE06": -0.2, "methods_agree_on_the_sign": "too close to tell"}, "the barrier to uniform reversal across the cation planes, in meV per formula unit": {"r²SCAN+rVV10": 0.2, "r²SCAN": 0.2, "PBEsol": 0.1, "LDA": 0.1, "HSE06": 0.3, "methods_agree_on_the_sign": "too close to tell"}, "the barrier on the lowest free path found, in meV per formula unit": {"r²SCAN+rVV10": -1.6, "r²SCAN": -1.0, "PBEsol": -1.1, "LDA": -1.9, "HSE06": -0.8, "methods_agree_on_the_sign": "too close to tell"}, "the polarisation that reverses by the tetragonal structure, in μC/cm²": {"r²SCAN+rVV10": 0.1, "r²SCAN": 0.1, "PBEsol": 0.1, "LDA": 0.1, "methods_agree_on_the_sign": "too close to tell"}, "the polarisation that reverses across the cation planes, in μC/cm²": {"r²SCAN+rVV10": -0.1, "r²SCAN": -0.2, "PBEsol": -0.1, "LDA": -0.1, "methods_agree_on_the_sign": "too close to tell"}}, "r²SCAN+rVV10_structure_at_the_top_by_the_tetragonal_structure": {"cell_A": [[10.432, 0.0, 0.0], [0.0, 10.139, 0.0], [0.0, 0.0, 10.147]], "fractional_positions": {"Zr": "0.0030 0.9995 0.0150; 0.0030 0.9995 0.5150; 0.9960 0.2462 0.2642; 0.9960 0.2462 0.7642; 0.0030 0.4995 0.0150; 0.0030 0.4995 0.5150; 0.9960 0.7462 0.2642; 0.9960 0.7462 0.7642; 0.2470 0.9996 0.2650; 0.2470 0.9996 0.7650; 0.2540 0.2462 0.0142; 0.2540 0.2462 0.5142; 0.2470 0.4996 0.2650; 0.2470 0.4996 0.7650; 0.2540 0.7462 0.0142; 0.2540 0.7462 0.5142", "Hf": "0.5068 0.0047 0.0096; 0.5068 0.0047 0.5096; 0.4943 0.2495 0.2604; 0.4943 0.2495 0.7604; 0.5068 0.5047 0.0096; 0.5068 0.5047 0.5096; 0.4943 0.7495 0.2604; 0.4943 0.7495 0.7604; 0.7432 0.0047 0.2597; 0.7432 0.0047 0.7597; 0.7557 0.2495 0.0104; 0.7557 0.2495 0.5104; 0.7432 0.5047 0.2597; 0.7432 0.5047 0.7597; 0.7557 0.7495 0.0104; 0.7557 0.7495 0.5104", "O": "0.1482 0.1273 0.1406; 0.1018 0.1273 0.3906; 0.1482 0.1273 0.6406; 0.1018 0.1273 0.8906; 0.0929 0.3820 0.1541; 0.1571 0.3820 0.4042; 0.0929 0.3820 0.6541; 0.1571 0.3820 0.9042; 0.1482 0.6273 0.1406; 0.1018 0.6273 0.3906; 0.1482 0.6273 0.6406; 0.1018 0.6273 0.8906; 0.0929 0.8820 0.1542; 0.1571 0.8820 0.4042; 0.0929 0.8820 0.6542; 0.1571 0.8820 0.9042; 0.3996 0.1159 0.1409; 0.3537 0.1208 0.3903; 0.3996 0.1159 0.6409; 0.3537 0.1208 0.8903; 0.3417 0.3604 0.1556; 0.4087 0.3683 0.4023; 0.3417 0.3604 0.6556; 0.4087 0.3683 0.9023; 0.3996 0.6159 0.1409; 0.3537 0.6208 0.3903; 0.3996 0.6159 0.6409; 0.3537 0.6208 0.8903; 0.3417 0.8604 0.1556; 0.4087 0.8683 0.4022; 0.3417 0.8604 0.6556; 0.4087 0.8683 0.9022; 0.6477 0.1360 0.1408; 0.6023 0.1360 0.3908; 0.6477 0.1360 0.6408; 0.6023 0.1360 0.8908; 0.5903 0.3893 0.1537; 0.6597 0.3894 0.4038; 0.5903 0.3893 0.6537; 0.6597 0.3894 0.9038; 0.6477 0.6360 0.1408; 0.6023 0.6360 0.3908; 0.6477 0.6360 0.6408; 0.6023 0.6360 0.8908; 0.5903 0.8893 0.1537; 0.6597 0.8894 0.4037; 0.5903 0.8893 0.6537; 0.6597 0.8894 0.9038; 0.8963 0.1209 0.1402; 0.8504 0.1160 0.3909; 0.8963 0.1209 0.6402; 0.8504 0.1160 0.8909; 0.8413 0.3684 0.1522; 0.9082 0.3604 0.4055; 0.8413 0.3684 0.6522; 0.9082 0.3604 0.9055; 0.8963 0.6209 0.1402; 0.8504 0.6160 0.3909; 0.8963 0.6209 0.6402; 0.8504 0.6160 0.8909; 0.8413 0.8684 0.1522; 0.9082 0.8604 0.4055; 0.8413 0.8684 0.6522; 0.9082 0.8604 0.9055"}}, "run_times": ["tighter r²SCAN+rVV10 relaxations of the phases in our DFT code, 5 runs (96 atoms): 54 to 256 s each on 8 vCPUs (AMD EPYC, Intel Xeon).", "one route's r²SCAN+rVV10 relaxations and elastic bands in our DFT code, with starts and steps from PET-MAD, 4 runs (96 atoms): 524 to 1,959 s each on 8 vCPUs (AMD EPYC, Intel Xeon).", "a search for paths with PET-MAD, and its r²SCAN+rVV10 saddles in our DFT code, 2 runs (96 atoms): 1,262 to 1,631 s each on 16 vCPUs (Intel Xeon).", "r²SCAN+rVV10 single points in our DFT code, with a search for lower electronic states and Bader charges (96 atoms): 2,706 s on 8 vCPUs (Intel Xeon).", "the phases, bands and saddle relaxed again in r²SCAN, in our DFT code, with steps from PET-MAD (96 atoms): 4,197 s on 8 vCPUs (Intel Xeon).", "tighter r²SCAN relaxations of the phases in our DFT code (96 atoms): 341 s on 8 vCPUs (Intel Xeon).", "r²SCAN single points in our DFT code, with a search for lower electronic states (96 atoms): 611 s on 8 vCPUs (AMD EPYC).", "the phases, bands and saddle relaxed again in PBEsol, in our DFT code, with steps from PET-MAD (96 atoms): 975 s on 8 vCPUs (AMD EPYC).", "tighter PBEsol relaxations of the phases in our DFT code (96 atoms): 523 s on 8 vCPUs (Intel Xeon).", "PBEsol single points in our DFT code, with a search for lower electronic states (96 atoms): 220 s on 8 vCPUs (Intel Xeon).", "the phases, bands and saddle relaxed again in LDA, in our DFT code, with steps from PET-MAD (96 atoms): 1,940 s on 8 vCPUs (Intel Xeon).", "tighter LDA relaxations of the phases in our DFT code (96 atoms): 236 s on 8 vCPUs (Intel Xeon).", "LDA single points in our DFT code, with a search for lower electronic states (96 atoms): 271 s on 8 vCPUs (Intel Xeon).", "HSE06 single points in our DFT code, with a search for lower electronic states (96 atoms): 2,706 s on 16 vCPUs (Intel Xeon).", "r²SCAN+rVV10 single points in our DFT code, with a search for lower electronic states and Berry phases (96 atoms): 2,741 s on 8 vCPUs (Intel Xeon).", "r²SCAN single points in our DFT code, with a search for lower electronic states and Berry phases (96 atoms): 3,863 s on 8 vCPUs (Intel Xeon).", "PBEsol single points in our DFT code, with a search for lower electronic states and Berry phases (96 atoms): 1,438 s on 8 vCPUs (Intel Xeon).", "LDA single points in our DFT code, with a search for lower electronic states and Berry phases (96 atoms): 597 s on 8 vCPUs (Intel Xeon).", "r²SCAN+rVV10 single points in our DFT code, with a search for lower electronic states (96 atoms): 207 s on 8 vCPUs (Intel Xeon).", "HSE06 single points in our DFT code, with a search for lower electronic states (96 atoms): 78 s on one H100."]}